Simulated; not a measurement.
{"formula": "SrTaO3", "space_group": "Pm-3m", "property": "orbital make-up of the electronic states", "method": {"name": "r²SCAN, with Löwdin's projections of the states", "program": "our DFT code", "known_error": "In our tests on 61 crystals, our DFT code and VASP agreed within 0.05 eV on a centre and 1 point on a share nine times in ten, but another choice of orbitals often changes a share by 10 to 60% of itself, and typically moves a centre by 0.1 eV, or by 0.3 for an early metal's d and 0.7 for a metal's p."}, "notes": ["Our DFT code projects the states on free atoms' orbitals, made orthogonal by Löwdin's method, and our own script averages over energy, so counts and shares are approximate.", "A shell's centre is the mean energy of the middle 80% of its filled states, over all its element's atoms, and its marks are the means around their 10% and 90% points. Its count includes its share of the bonds, so a formally empty shell has one too.", "What a shell has below the lowest energy that is counted, as in the 2s bands of N, O and F, is left out, so its count can be short.", "Energies are from the Fermi level, and states are counted down to −12 eV. A shell may have gaps between its marks, so its centre is a mean and needn't be a level. Weight in a distant band can pull a mark far out, and the centre too.", "Densities of states are of both spins, and are converged to about 5%, except beside narrow peaks and in dips. Those at the Fermi level are averaged over about 0.1 eV, so beside a steep edge they take in its tail.", "The rest of the states lies in shells that aren't named, such as most elements' outer s, or in no orbital, as between the atoms. Most metals' empty p shells aren't projected on, so their neighbours' counts and shares take in part of that weight.", "The empty d shell of Sr is projected on for the shares, and not for the counts.", "The d shell of Sr is wide enough to take in part of the neighbours' states, so its weight at the Fermi level can be too high.", "These states are calculated without spin–orbit coupling, which would split Ta 5d."], "structure": {"cell": {"a": 4.032}, "sites": [["Sr", "1a", 0, 0, 0], ["Ta", "1b", 0.5, 0.5, 0.5], ["O", "3c", 0, 0.5, 0.5]], "relaxed_in": "r²SCAN", "starting_structure": "a calculated one from the Materials Project"}, "values": {"filled_shells": {"Ta 5d": {"electrons_per_atom": 2.9, "centre_eV": -6.04, "lower_mark_eV": -9.1, "upper_mark_eV": -0.3}, "O 2p": {"electrons_per_atom": 5.1, "centre_eV": -6.9, "lower_mark_eV": -8.9, "upper_mark_eV": -5.3}}, "states_at_the_fermi_level_per_eV_per_atom": 0.22, "mean_states_per_eV_per_atom_in_ranges_from_the_fermi_level": {"−1.5 to 0 eV": 0.13, "−0.3 to 0 eV": 0.21, "0 to 0.3 eV": 0.24, "0 to 1.5 eV": 0.39}, "shares_at_the_fermi_level_percent": {"Ta 5d": 80, "O 2p": 12, "Sr 4d": 6, "the rest": 2}, "states_at_the_fermi_level_per_eV_per_atom_of_its_element": {"Sr 4d": 0.065, "Ta 5d": 0.89, "O 2p": 0.046}}, "ground_state": {"method": "r²SCAN", "program": "our DFT code", "energy_above_hull_meV_per_atom": 74, "magnetic_order": "none"}, "notes_on_the_results": {"notes": ["Within 1.5 eV of the Fermi level the density of states, per eV and atom and averaged over about 0.1 eV, is highest (0.89) at the upper end of that range. Unaveraged, it is under 0.002, as in a gap or a very light band, from about −4.76 to −1.31 eV."]}, "run_times": {"this_property": ["Our DFT code, r²SCAN single point with density of states, 2 runs (5 atoms, 9×9×9 k-mesh, 16×16×16 k-mesh for the density of states): 10 s each on 4 vCPUs (AMD EPYC).", "Of these, the runs added for the analysis of the shells (methods run: r²SCAN) used 40 vCPU-seconds.", "Of these, the runs added for the analysis of the Fermi level (methods run: r²SCAN) used 40 vCPU-seconds.", "A calculation may also rest on runs that weren't added for it."]}}